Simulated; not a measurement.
{"conductor": "Rh (fcc)", "boundary": "Σ7 (321)[-111] symmetric tilt boundary", "disorientation_deg": 38.2, "guest": "Sn", "series": ["The resistance that guests add to the Σ7 (321)[-111] symmetric tilt boundary of Rh (fcc)", "The resistance that Sn adds to conductors' grain boundaries"], "method": "Landauer transmission at zero bias between two semi-infinite perfect crystals, from plane-wave PAW DFT in our DFT code, in r²SCAN, PBEsol and LAK (the meta-GGA of Lebeda, Aschebrock and Kümmel), all on one structure. The junction's potential comes from a slab of 96 atoms, with about 15 Å or more of each crystal, k-points that span 38 Å or more, a Gaussian smearing of 0.1 eV and no search for lower electronic states. Each crystal's potential comes from a bulk run of its own. The plane waves fade out smoothly around 450 eV in r²SCAN, 360 eV in PBEsol and 570 eV in LAK. The conductance per area, G, is averaged over the electrons' energies at 300 K, with the atoms at rest, and is summed over 434 inequivalent k-points in r²SCAN, which the program refined. With G₁ and G₂ the perfect crystals' ballistic conductances, the specific resistance is 1/G − (1/G₁ + 1/G₂)/2, a formula that takes the arriving electrons' directions to be randomised. 1 fΩ m² is 10⁻¹⁵ Ω m². Those sizes and methods are of the cell with 3.7 guests per nm². The clean boundary has the same cutoffs, in its own repeat.", "structure_found_by": "The clean boundary is flat, ordered and at 0 K. 1,778 trials on interatomic potentials, ranked by the learned potential PET-MAD, proposed its forms. r²SCAN relaxed the best in a periodic bicrystal, whose boundaries are about 12 Å apart, and this is the lowest that ended soundly, or the simplest that ties with it. It was then set between two perfect crystals at r²SCAN's lattice, which were held at the offset of that bicrystal's grains, and r²SCAN relaxed the 19 Å between them again, in a slab with about 7 Å or more of each. At 1.23 guests per nm², a learned potential proposed the guest's sites, r²SCAN relaxed 7 of them, and the lowest sound one was taken. Each denser cell starts from that site in a smaller repeat, with no new search, so it needn't be the lowest form at its coverage, and whether it would form wasn't calculated. Every cell was relaxed as a bicrystal with guests at one of its two boundaries, whose grains could part and slide, and then between perfect crystals as the clean one was. The guests are an ordered array, and not a random one. The dilute guest had no moment over 0.1 μB, so no cell has spin.", "tests": "On 15 ordered grain boundaries in 11 conductors, 25 Å of each crystal in the slab changed the resistance by at most 0.5%. Relaxing a region about 10 Å thicker around each of those boundaries changed its resistance by at most 2%. As a second code, SIESTA with TBtrans repeated 200 of our smaller ordered boundaries in PBEsol, on the same structures and by the same formula. Of those, 95 had a guest, and 183 were drawn at random. It gave no result on 2 more. Our DFT code's whole resistance differed from SIESTA's by a median 1.3%, and by at most 20%. In seven null tests, in which the guest was the host's own atom in a shaken supercell, the resistance came within 1.5% of the clean boundary's, and our margin for a real change is twice that. Without the refined run, what the guests add in the main method moved by a median 0.2% of the clean boundary's resistance, and by at most 3%, in 51 cells of 19 cases. A null test at copper's coherent twin was then 3.6% off, so without that run the margin is 7% at a boundary that reflects under a tenth.", "lab_check": "We found no usable measurement of what a known amount of an impurity adds to a boundary's resistance. On elemental metals' clean boundaries this method missed its lab check, as in earlier studies, since real polycrystals resisted up to several times as much.", "the_dilute_site": {"about": "In r²SCAN, PBEsol and RPBE, on r²SCAN's structures, scaled to each method's lattice, at a fixed length and at 0 K. A negative energy favours the boundary over the guest's lowest site in the bulk. In 20 tests, twice the area moved such an energy by about 0.04 eV on average (3 to 6% of the mean size), and by 0.2 eV at most. The lab check above isn't of these energies.", "sort": "in place of Rh", "distance_from_the_boundary's_plane_A": 0.76, "segregation_energy_eV": {"r²SCAN": -0.28, "PBEsol": -0.36, "RPBE": -0.3}}, "by_coverage": [{"guests_per_nm2": 1.23, "guests'_spacing_along_their_rows_and_between_those_A": [8.5, 9.6], "doubts": ["Some of these results are doubtful; see the notes after them."], "results": {"r²SCAN": {"specific_resistance_fOhm_m2": 0.531, "conductance_per_fOhm_m2": 1.038, "perfect_crystal's_ballistic_conductance_per_fOhm_m2": 2.31, "percent_of_channels_reflected": 55.1, "program's_estimate_of_the_k_sum's_error_in_the_conductance_percent": 0.8}, "PBEsol": {"specific_resistance_fOhm_m2": 0.534, "conductance_per_fOhm_m2": 1.031, "perfect_crystal's_ballistic_conductance_per_fOhm_m2": 2.3, "percent_of_channels_reflected": 55.1, "program's_estimate_of_the_k_sum's_error_in_the_conductance_percent": 0.9}, "LAK": {"specific_resistance_fOhm_m2": 0.522, "conductance_per_fOhm_m2": 1.05, "perfect_crystal's_ballistic_conductance_per_fOhm_m2": 2.33, "percent_of_channels_reflected": 54.9, "program's_estimate_of_the_k_sum's_error_in_the_conductance_percent": 0.8}}, "clean_boundary's_specific_resistance_fOhm_m2": {"r²SCAN": 0.503, "PBEsol": 0.507, "LAK": 0.495}, "added_resistance_fOhm_m2": {"r²SCAN": 0.027, "PBEsol": 0.028, "LAK": 0.028}, "added_as_percent_of_the_clean": {"r²SCAN": 5, "PBEsol": 5, "LAK": 6}, "agreement": "All 3 methods with a value have it raise the resistance, by 5% to 6%.", "in_r²SCAN": {"guest's_neighbours_within_1.25_times_its_shortest_bonds_A": {"Rh": [2.55, 2.59, 2.63, 2.68, 2.73, 2.75, 2.81, 2.9, 3.0, 3.03, 3.11]}, "widening_over_the_clean_boundary_A": 0.06, "grains'_slide_from_the_start_A": 0.02, "largest_change_in_a_distance_under_3.5_A_from_the_start_A": 0.02, "guest's_Bader_charge_e": 0.89}, "notes_on_the_results": {"doubts": ["In r²SCAN and PBEsol and LAK this cell or the clean one lacks the second, refined self-consistent run, so their difference is less sure."]}}, {"guests_per_nm2": 3.7, "guests'_spacing_along_their_rows_and_between_those_A": [4.7, 5.8], "doubts": ["Some of these results are doubtful; see the notes after them."], "results": {"r²SCAN": {"specific_resistance_fOhm_m2": 0.614, "conductance_per_fOhm_m2": 0.9555, "perfect_crystal's_ballistic_conductance_per_fOhm_m2": 2.31, "percent_of_channels_reflected": 58.7, "program's_estimate_of_the_k_sum's_error_in_the_conductance_percent": 0.9}, "PBEsol": {"specific_resistance_fOhm_m2": 0.621, "conductance_per_fOhm_m2": 0.946, "perfect_crystal's_ballistic_conductance_per_fOhm_m2": 2.29, "percent_of_channels_reflected": 58.7, "program's_estimate_of_the_k_sum's_error_in_the_conductance_percent": 0.9}, "LAK": {"specific_resistance_fOhm_m2": 0.607, "conductance_per_fOhm_m2": 0.9647, "perfect_crystal's_ballistic_conductance_per_fOhm_m2": 2.33, "percent_of_channels_reflected": 58.5, "program's_estimate_of_the_k_sum's_error_in_the_conductance_percent": 0.8}}, "clean_boundary's_specific_resistance_fOhm_m2": {"r²SCAN": 0.503, "PBEsol": 0.507, "LAK": 0.495}, "added_resistance_fOhm_m2": {"r²SCAN": 0.111, "PBEsol": 0.114, "LAK": 0.112}, "added_as_percent_of_the_clean": {"r²SCAN": 22, "PBEsol": 23, "LAK": 23}, "agreement": "All 3 methods with a value have it raise the resistance, by 22% to 23%.", "in_r²SCAN": {"guest's_neighbours_within_1.25_times_its_shortest_bonds_A": {"Rh": [2.55, 2.57, 2.57, 2.73, 2.74, 2.78, 2.9, 2.9, 2.94, 3.0, 3.08]}, "widening_over_the_clean_boundary_A": 0.2, "grains'_slide_from_the_start_A": 0.25, "largest_change_in_a_distance_under_3.5_A_from_the_start_A": 0.33, "guest's_Bader_charge_e": 0.86}, "notes_on_the_results": {"doubts": ["In r²SCAN and PBEsol and LAK this cell or the clean one lacks the second, refined self-consistent run, so their difference is less sure."]}}], "the_boundary": {"about": "In r²SCAN, for the clean boundary in the periodic bicrystal. A bond joins atoms within 3.24 Å. An atom is disturbed if its neighbours lie, as a root mean square, over a tenth of the shortest bond from their places in either grain.", "lattice_constants_A": [3.801, 3.801, 3.801], "energy_J_m2": 1.349, "excess_volume_A3_per_A2": 0.25, "repeat's_area_A2": 27.0, "the_boundary's_plane_is": "a glide plane", "disturbed_atoms_per_nm2": 37.0, "net_bonds_missing_per_nm2": 22.2, "shortest_distances_A": {"bicrystal": {"Rh–Rh": 2.48}, "bulk": {"Rh–Rh": 2.69}}}, "structure_at_3.7_guests_per_nm2": {"guest's_place_among_the_atoms_between_counted_from_0": 16, "repeat_in_the_plane_A": [[4.3886, 4.1051, 0.0], [-2.1943, 4.1051, 0.0]], "lower_crystal": {"fills_the_heights_below_A": 3.165, "vectors_A": [[-2.1943, 4.1051, 0.0], [-4.3886, -4.1051, 0.0], [0.0, -2.639, 0.5079]], "atoms_A": [["Rh", 0.545, 3.376, 5.958]]}, "atoms_between_A": [["Rh", 0.543, 4.261, 3.415], ["Rh", 0.536, 1.618, 3.935], ["Rh", -1.656, 3.09, 4.432], ["Rh", 2.732, 4.557, 4.943], ["Rh", 0.543, 6.025, 5.454], ["Rh", 0.538, 3.382, 5.949], ["Rh", 0.546, 0.75, 6.467], ["Rh", 2.738, 6.324, 6.975], ["Rh", 2.737, 3.664, 7.463], ["Rh", 0.552, 5.13, 7.98], ["Rh", 0.519, 2.489, 8.512], ["Rh", -1.628, 3.98, 9.031], ["Rh", 2.756, 5.414, 9.497], ["Rh", 2.697, 2.781, 9.958], ["Rh", 0.588, 4.265, 10.514], ["Rh", 0.639, 1.688, 11.182], ["Sn", 2.586, 7.014, 11.719], ["Rh", 2.747, 4.466, 11.979], ["Rh", -0.248, 4.435, 13.053], ["Rh", 1.749, 2.809, 13.546], ["Rh", 1.832, 5.573, 14.117], ["Rh", 4.037, 4.101, 14.46], ["Rh", -0.37, 2.631, 15.029], ["Rh", -0.371, 5.255, 15.57], ["Rh", 1.835, 3.789, 16.078], ["Rh", 1.838, 6.449, 16.572], ["Rh", -0.364, 0.868, 17.067], ["Rh", -0.371, 3.508, 17.593], ["Rh", 1.824, 2.048, 18.098], ["Rh", 1.826, 4.69, 18.596], ["Rh", 1.822, 7.328, 19.12], ["Rh", -0.372, 1.75, 19.614], ["Rh", -0.371, 4.387, 20.118], ["Rh", 1.825, 2.925, 20.63], ["Rh", 1.822, 5.56, 21.135], ["Rh", 4.021, 4.097, 21.654]], "upper_crystal": {"fills_the_heights_above_A": 21.901, "vectors_A": [[2.1943, -4.1051, 0.0], [4.3886, 4.1051, 0.0], [0.0, 2.639, 0.5079]], "atoms_A": [["Rh", 1.827, 7.315, 19.107]]}}, "run_times": ["r²SCAN relaxation between two leads, in our DFT code (64 atoms): 12 s on one H200.", "r²SCAN relaxation of a bicrystal and its third vector, in our DFT code (144 atoms): 13 s on one H100.", "r²SCAN relaxation of a bicrystal and its third vector, in our DFT code (144 atoms): 113 s on 32 vCPUs (Intel Xeon).", "r²SCAN relaxation between two leads, in our DFT code, 2 runs (64 to 192 atoms): 105 to 796 s each on 32 vCPUs (AMD EPYC 9755).", "r²SCAN transmission in our DFT code, 3 runs (96 to 288 atoms): 62 to 372 s each on one H100.", "PBEsol transmission in our DFT code, 2 runs (96 to 288 atoms): 80 to 337 s each on one H100.", "LAK transmission in our DFT code, 2 runs (96 to 288 atoms): 80 to 454 s each on one H100.", "PBEsol transmission in our DFT code (96 atoms): 1,004 s on 32 vCPUs (Intel Xeon).", "LAK transmission in our DFT code (96 atoms): 832 s on 32 vCPUs (Intel Xeon).", "r²SCAN relaxation of a bicrystal and its third vector, in our DFT code, 2 runs (48 atoms): 108 to 180 s each on 16 vCPUs (AMD EPYC, Intel Xeon)."]}